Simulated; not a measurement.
{"formula": "Ba2PtGaN", "space_group": "P2_1/m", "property": "plasma frequency and Fermi velocity", "method": {"name": "r²SCAN+rVV10", "program": "The DFT code and BoltzTraP2 26.3.1", "known_error": "In our tests on 28 metals, its plasma frequencies missed the measured ones by 13% in the median and were mostly too high, most of all in the magnets Fe and FeSn, at 1.7 and 2.6 times the measured."}, "notes": ["BoltzTraP2 interpolated the bands from 1776 irreducible k-points. The sums over the Fermi surface are at 300 K, without spin–orbit coupling. The plasma frequency is Drude's, unscreened. All electrons are taken to have one mean free path λ, which isn't calculated. Correlations that make electrons heavier are left out."], "caution": "The crystal's structure or ground state is in some doubt; see the notes after the results.", "values": {"plasma_frequency_eV": 2.5, "rms_fermi_velocity_1e5_m_per_s": 4.86, "resistivity_times_mean_free_path_1e-16_ohm_m2": 42.6, "lowest_plasma_frequency_eV": 0.92, "highest_plasma_frequency_eV": 4.02, "resistivity_times_mean_free_path_along_best_axis_1e-16_ohm_m2": 17.9, "resistivity_times_mean_free_path_along_worst_axis_1e-16_ohm_m2": 204}, "structure": {"cell": {"a": 6.402, "b": 4.613, "c": 8.341, "beta": 107.7}, "sites": [["Ba", "2e", 0.1006, 0.25, 0.3533], ["Ba", "2e", 0.2475, 0.25, 0.9791], ["Pt", "2e", 0.6135, 0.25, 0.3652], ["Ga", "2e", 0.5387, 0.25, 0.6808], ["N", "2e", 0.8261, 0.25, 0.8428]], "relaxed_in": "r²SCAN+rVV10", "starting_structure": "a calculated one from the Alexandria database"}, "ground_state": {"method": "r²SCAN+rVV10", "program": "dft", "energy_above_hull_meV_per_atom": 22, "magnetic_order": "none"}, "notes_on_the_results": {"notes": ["The plasma frequency is 4.02 eV along b, 1.32 at 9° from a and 0.92 at 9° from the normal to the ab plane, with a root mean square of 2.50. On their own k-mesh, these sums have 0.24 states per eV and atom at the Fermi level.", "The resistivity times λ is 17.9 × 10⁻¹⁶ Ω m² along b, 105 at 6° from a and 204 at 6° from the normal to the ab plane, with a harmonic mean of 42.6.", "The remaining notes are on the crystal's structure and ground state.", "The crystal's relaxation moved far from the starting structure."]}, "run_times": {"this_property": ["r²SCAN+rVV10 single point with band energies, 7 runs (10 atoms, 200 k-points): from 13 s (bands at 98 k-points) to 50 s (bands at 1,776 k-points) on 16 vCPUs (AMD EPYC), summing to 2.6 min.", "BoltzTraP2, band interpolation and Boltzmann transport, 4 runs (10 atoms): from 3 s (4 bands, 98 irreducible k-points) to 16 s (5 bands, 1,776 irreducible k-points) on 4 vCPUs (AMD EPYC), summing to 26 s.", "Together these used 44 vCPU-minutes."]}}